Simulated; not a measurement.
{"formula": "Cs2AgErCl6", "space_group": "Fm-3m", "property": "relaxed structure and formation energy", "method": {"name": "r²SCAN+rVV10", "program": "our DFT code"}, "notes": ["A learned potential took the relaxation's first steps, and DFT finished it. No distortion of lower symmetry was looked for, except any that an order of spins or orbitals brings, so the crystal may be unstable against one.", "The hull is built from a list of measured and predicted phases of these elements, in the same method. Most of those were relaxed by a learned potential and then loosely by DFT, which in a few left the potential's cell as it was.", "The formation energy is relative to bcc Cs, fcc Ag, hcp Er (taken without spin, though weak 5d moments would lower that metal by about 20 meV per atom in r²SCAN with 4f frozen) and Cl₂ molecules.", "Our list of phases has no other structure of this formula, so none was compared.", "Er is calculated as trivalent, with its 4f electrons held in the core, so their moment and levels are left out. Its PAW file is pslibrary's, regenerated with an added f projector that was set by agreement with VASP.", "Holding 4f in the core leaves false steps in formation energy from one lanthanide to the next. The energy above the hull mostly cancels these steps. A frozen 4f shell overstates the lanthanides' contraction. In our r²SCAN tests against measured cells, insulators' volumes were typically 2% too large with Pr or Nd and 1 to 2% too small with Dy to Tm, against 0.5% too large with Y, La or Lu.", "r²SCAN+rVV10 puts Cu's and Ag's filled d levels too high, so such a compound's gap is typically 1 to 2 eV too narrow, and can close."], "structure": {"cell": {"a": 10.576}, "sites": [["Cs", "8c", 0.25, 0.25, 0.25], ["Ag", "4a", 0, 0, 0], ["Er", "4b", 0.5, 0.5, 0.5], ["Cl", "24e", 0.2551, 0, 0]], "relaxed_in": "r²SCAN+rVV10", "before_relaxation": {"source": "a calculated one from the Alexandria database", "space_group": "Fm-3m", "cell": {"a": 10.81}, "sites": [["Cs", "8c", 0.25, 0.25, 0.25], ["Ag", "4a", 0, 0, 0], ["Er", "4b", 0.5, 0.5, 0.5], ["Cl", "24e", 0.2576, 0, 0]]}}, "values": {"formation_energy_eV_per_atom": -2.241, "energy_above_hull_meV_per_atom": 0, "band_gap_eV": 4.35, "gap_is_direct": false, "least_direct_gap_eV": 4.81, "density_g_per_cm3": 4.23, "volume_Å3_per_atom": 29.57, "magnetic_order_without_4f_moments": "none", "dimensions_of_bonding": 3, "is_polar": false, "nearest_neighbours_Å": {"Er–Cl": 2.59, "Ag–Cl": 2.7, "Cs–Cl": 3.74}, "neighbours": {"Cs": "12 Cl at 3.74 Å [CsCl₁₂ cuboctahedron]", "Ag": "6 Cl at 2.70 Å [AgCl₆ octahedron]", "Er": "6 Cl at 2.59 Å [ErCl₆ octahedron]", "Cl": "1 Er at 2.59 Å, 1 Ag at 2.70 Å and 4 Cs at 3.74 Å"}, "lowest_mixture_of_other_formulas": [{"formula": "Cs2ErCl5", "space_group": "Pnma", "share_of_atoms": 0.8, "formation_energy_eV_per_atom": -2.611, "structure_is_from": "the Materials Project"}, {"formula": "AgCl", "space_group": "Fm-3m", "share_of_atoms": 0.2, "formation_energy_eV_per_atom": -0.673, "structure_is_from": "the Materials Project"}], "energy_above_that_mixture_meV_per_atom": -17}, "notes_on_the_results": {"notes": ["Through its 6 Cl, Ag shares corners with 6 Er. Through its 6 Cl, Er shares corners with 6 Ag. That count leaves out Cs.", "The relaxed crystal is itself among the listed phases, one built by analogy with a form of Cs₂AgYCl₆.", "No moments survive from a start with parallel spins.", "The band gap is indirect, from L to Γ. The least direct gap lies at a point near k = (0.11, 0, 0). Here k is in the reciprocal axes of the conventional cell."], "on_the_method": {"known_error": "On compounds with a large volume per atom in our tests, it missed measured formation enthalpies by 0.06 eV per atom and volumes by 1.7% on average. Its competing phases and elements may have used any of our builds. Put on one zero, their energies agreed within 0.13 meV per atom in nine of ten, but about one magnetic run in fifty ended in another state."}}, "run_times": {"relaxation_and_ground_state": ["The learned potential PET-OMat, first guess at the structure, which DFT may not use (10 atoms): 12 s on 4 vCPUs (Intel Xeon).", "Our DFT code, r²SCAN+rVV10 single point, 2 runs (10 atoms): 8 s (3×3×3 k-mesh, spin-polarised) and 11 s (5×5×5 k-mesh) on 4 vCPUs (Intel Xeon).", "Our DFT code, r²SCAN+rVV10 relaxation (10 atoms, 3×3×3 k-mesh, 5 steps): 19 s on 4 vCPUs (Intel Xeon).", "Our DFT code, r²SCAN+rVV10 single point with band energies, 3 runs (10 atoms, 3×3×3 k-mesh): from 9 s (bands at 5 k-points) to 11 s (bands at 21 k-points) on 4 vCPUs (Intel Xeon), summing to 30 s.", "Together these used 5.3 vCPU-minutes."]}}